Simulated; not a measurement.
{"formula": "Y2NiAu3", "space_group": "Pmm2", "property": "optical response and colour of a metal", "method": {"name": "r²SCAN", "program": "dft", "known_error": "In our tests on 21 metals, its reflectance near 633 nm missed the measured one by 4 percentage points in the median, but by 19 to 28 in copper, TiN and AuAl₂, and in an earlier test by 38 in VN."}, "notes": ["The spectrum is that of independent particles, without local fields or spin–orbit coupling. The free electrons' damping isn't calculated, but taken as 0.1 eV. The transitions between bands are smeared by 0.1 eV, and their lifetimes, which would smooth peaks and dips, are left out.", "A reflectance is a flat surface's at normal incidence, and the colour is that of its mirror reflection in daylight. They and ε are means over polarisations. The film is free-standing and has that mean ε, and the sunlight is AM1.5G. The sphere is far smaller than the wavelength, and a value for a range is a mean over photon energy.", "r²SCAN puts the filled d bands of Au too high, so any transitions from them begin too low, in a true metal by some tenths of an eV.", "The lowest plasmon is taken as the first energy at which ε₁ rises through zero with an ε₂ under 2, or under 5 if that zero is sharp. The strongest peak of energy loss can lie far higher. Over 8 eV ε₁ often grazes zero, so the plasmon can be many eV wide, and another zero could have counted. Its energy hasn't been tested against measurement."], "caution": "The crystal's structure or ground state is in some doubt; see the notes after the results.", "structure": {"cell": {"a": 3.569, "b": 4.145, "c": 8.454}, "sites": [["Y", "1a", 0, 0, 0], ["Y", "1b", 0, 0.5, 0.4625], ["Ni", "1c", 0.5, 0, 0.327], ["Au", "1c", 0.5, 0, 0.6236], ["Au", "1d", 0.5, 0.5, 0.1598], ["Au", "1d", 0.5, 0.5, 0.8332]], "relaxed_in": "r²SCAN", "starting_structure": "a guess, made by putting other elements into a known structure and scaling its cell"}, "values": {"unscreened_plasma_energy_of_free_electrons_eV": 4.82, "least_unscreened_plasma_energy_over_polarisations_eV": 4.31, "polarisation_of_plasmon_and_onset": "along b", "lowest_plasmon_eV": 11.53, "interband_onset_eV": null, "reflectance_percent": {"450 nm": 47, "550 nm": 53, "633 nm": 58, "650 nm": 59}, "permittivity_at_633_nm": {"ε1": -6.0, "ε2": 15}, "interband_ε2": {"0.5 eV": 44, "0.75 eV": 31, "1 eV": 26, "1.25 eV": 20, "1.5 eV": 19, "2 eV": 14, "3 eV": 8.2, "5 eV": 6.2}, "plasmonic_quality_−ε1/ε2_at_633_nm": 0.41, "colour_CIELAB": {"L*": 78, "a*": 3, "b*": 7, "C*": 7}, "sunlight_absorbed_by_an_opaque_piece_percent": 40, "daylight_through_a_10_nm_film_percent": 35, "width_of_hyperbolic_range_eV": 0.0, "absorption_of_a_small_sphere_in_water_um2_per_um3": {"400 to 700 nm": 24, "700 to 1350 nm": 6.4}, "mean_interband_ε2_from_800_to_2500_nm": 27}, "ground_state": {"method": "r²SCAN", "program": "dft", "energy_above_hull_meV_per_atom": 114, "magnetic_order": "none"}, "notes_on_the_results": {"notes": ["The free electrons' plasma energy is 4.82 eV (4.3 along a, 5.2 along b and 4.9 along c). The plasmon is given for light polarised along b, where the crystal conducts best. That polarisation's ε₁ first rises through zero at 3.73 eV, but with an ε₂ of 7.4 that is too damped to count as a plasmon. The lowest zero that is sharp, or has little loss, is the plasmon at 11.53 eV.", "Up to 8 eV, the mean ε₂ of the transitions between bands has a local peak of 8.8 at 4.2 eV. For light polarised along b, the ε₂ of the transitions between bands is already over 1 at 0.3 eV, the lowest energy that is looked at, so no onset is given. A clear window, in which it stays under 1 just above the plasmon, is looked for only where the plasmon lies under 5 eV.", "At 633 nm, depending on the polarisation, it reflects 58% along a, 56% along b and 61% along c, a contrast of 5 points.", "Between 0.5 and 5 eV, a small sphere of it in water absorbs with its most prominent peak at 3.48 eV, where its cross-section for each volume is 43 μm² per μm³ and ε is −2.2 + 7.4i for the polarisation that absorbs most. By 5 eV that cross-section has risen further, to 73. The sphere's plasmon needs ε₁ near −3.5 and a small ε₂.", "From 2.81 eV to 3.72 eV, ε₁ is negative for one polarisation and positive for another, and that is the widest of several such stretches. But to count as hyperbolic it has to be larger in size than ε₂ in both, and no such range is 0.05 eV wide. Within that stretch it comes nearest at 3.16 eV, where ε is 2.3 + 7.9i along a, −3.5 + 9.6i along b and −0.96 + 6.2i along c.", "The remaining notes are on the crystal's structure and ground state.", "The crystal's relaxation moved far from the starting structure."]}, "run_times": {"this_property": ["r²SCAN single point with independent-particle optics (6 atoms, 504 k-points, 252-point k-mesh for the optics, 103 bands, k·p interpolation between the k-points): 1.7 min on 4 vCPUs (AMD EPYC)."]}}